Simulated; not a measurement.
{"formula": "AgBi2Se3Cl", "space_group": "P2_1/m", "property": "point defect", "of": {"defect": "Se on Cl's site"}, "method": {"name": "HSE06 supercell at one k-point, with the atoms held where r²SCAN+rVV10 left them after a search in PBEsol, and corrected for its size", "program": "VASP 6.6.1, with our DFT code for the band gap and the permittivities, and pydefect 0.10.1 for the correction"}, "notes": ["Charges from +1 to −1 were calculated, in a supercell of 56 atoms whose images lie 11.5 Å apart. There, at one mean-value k-point, away from Γ, VASP relaxed eight defect structures with PBEsol, and then, with r²SCAN+rVV10, the best at each charge that the defect held. A relaxation stops, often at its first step in the second functional, once it is predicted to gain under 4 meV more in the first or 8 meV in the second, and that gain is counted. One that runs out of steps may have up to 50 meV left. The size correction (after Kumagai and Oba) uses a static permittivity of 21 to 115 by axis.", "Only the nearest neighbours are listed, so longer bonds may be left out.", "A shallow level's depth isn't the hybrid's own, since the model takes its mass and permittivity from the study in r²SCAN.", "The remaining notes are on the crystal's structure and ground state.", "r²SCAN+rVV10 puts Cu's and Ag's filled d levels too high, so such a compound's gap is typically 0.6 to 1.1 eV too narrow, and can close.", "With spin–orbit coupling a gap in r²SCAN+rVV10 is usually too narrow, so it needn't be nearer the real one than the gap without."], "caution": "Some of these results are doubtful; see the notes after them.", "values": {"host_band_gap_eV": 1.1, "stable_charges": [0, -1], "transition_levels": [{"charges": "0/-1", "above_valence_band_eV": 0.0, "below_conduction_band_eV": 1.1, "kind": "shallow acceptor"}]}, "structure": {"cell": {"a": 8.025, "b": 4.105, "c": 11.145, "beta": 104.13}, "sites": [["Ag", "2e", 0.0488, 0.25, 0.4136], ["Bi", "2e", 0.1912, 0.25, 0.9329], ["Bi", "2e", 0.5334, 0.25, 0.3425], ["Se", "2e", 0.0458, 0.25, 0.151], ["Se", "2e", 0.2024, 0.25, 0.6649], ["Se", "2e", 0.69, 0.25, 0.5884], ["Cl", "2e", 0.5948, 0.25, 0.9021]], "relaxed_in": "r²SCAN+rVV10", "starting_structure": "a measured one from the Crystallography Open Database"}, "ground_state": {"method": "r²SCAN+rVV10", "program": "our DFT code", "energy_above_hull_meV_per_atom": 0, "magnetic_order": "none"}, "notes_on_the_results": {"notes": ["VASP then ran HSE06 on two of the defect's structures and on the perfect cell, with the atoms held. Those are the states that were stable in r²SCAN or might become so, and the hybrid hasn't tested any other charge. The valence-band top is the perfect cell's highest level, moved by r²SCAN's step from its k-point to the true top, and the gap of 1.1 eV is HSE06's by our DFT code. These values leave out spin–orbit coupling, which narrows the ground state's gap by 0.23 eV.", "As the Fermi level rises through the gap, the defect's charge goes from 0 to −1. (0/−1) is shallow: no deeper state of its hole was found, and a hydrogen-like model with a calculated band mass of 0.56 free-electron masses binds it by under 0.01 eV. No positive state was found to be stable in the gap.", "Counting from the valence-band top, the study from r²SCAN+rVV10's energies, in the same gap, has (0/−1) shallow, under 0.01 eV from the valence-band top by a hydrogen-like model.", "At a charge of −1, it has 5 Bi at 2.93 to 3.27 Å, 1 Se at 3.50 Å and 2 Cl at 3.61 to 3.64 Å, where Cl had 5 Bi at 3.00 to 3.37 Å, 1 Se at 3.58 Å and 2 Cl at 3.59 Å.", "In HSE06 some of the charge is in a band at a charge of 0, so that state is left out.", "These further numbers aren't settled. A state at a charge of 0 isn't counted, since some of the charge is in a band. If it is counted, then by HSE06's own states, at 0 and −1, (0/−1) lies 0.03 eV inside the valence band. The energy of so spread a hole depends on the cell. At its one k-point, the perfect crystal's highest filled level lies 0.18 eV below the valence-band top, and the hole gains up to 0.09 eV by exchange with itself."], "on_the_method": {"known_error": "This sort of defect wasn't checked systematically, but donors' levels deeper than 0.1 eV were 0.3 eV from measured ones on average, and anion vacancies' 0.5 eV."}}, "run_times": {"this_property": ["Our DFT code, r²SCAN single point (14 atoms, 30 k-points): 15 s on 4 vCPUs (AMD EPYC).", "Our DFT code, r²SCAN single point (14 atoms, 120 k-points): 10 s on 16 vCPUs (AMD EPYC).", "Our DFT code, r²SCAN single point with band energies, 2 runs (14 atoms, 70 k-points): 16 s (bands at 79 k-points) and 20 s (bands at 134 k-points) on 16 vCPUs (AMD EPYC).", "Our DFT code, r²SCAN single point with band energies, 3 runs (14 atoms, 70 k-points): from 20 s (bands at 5 k-points) to 22 s (bands at 10 k-points) on 4 vCPUs (AMD EPYC), summing to 63 s.", "Our DFT code, HSE06 single point with band energies (14 atoms, 48 k-points, bands at 6 k-points): 5.1 min on 16 vCPUs (AMD EPYC).", "Our DFT code, HSE06 single point (14 atoms, 48 k-points): 3.6 min on 16 vCPUs (AMD EPYC).", "Our DFT code, r²SCAN single point with band energies (14 atoms, 70 k-points, bands at 4 k-points): 19 s on 4 vCPUs (AMD EPYC).", "Our DFT code, r²SCAN DFPT Γ-point phonons, permittivity and Born charges with their ground state (14 atoms, 70 k-points, 270-point k-mesh for the density and further k-points of its own for the field's response): 5.3 min on 16 vCPUs (AMD EPYC).", "Our DFT code, r²SCAN DFPT Γ-point phonons with their ground state (14 atoms, 240 k-points): 2.6 min on 16 vCPUs (AMD EPYC).", "pydefect, finite-size charge corrections, 8 runs: 3 to 4 s each on 4 vCPUs (AMD EPYC), summing to 25 s.", "Its runs, timed or not, include those on the perfect crystal, and the semilocal search for the defect's structures."]}}